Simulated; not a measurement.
{"formula": "PtCu6Au5", "space_group": "Immm", "property": "plasma frequency and Fermi velocity", "method": {"name": "r²SCAN", "program": "The DFT code and BoltzTraP2 26.3.1", "known_error": "In our tests on 28 metals, its plasma frequencies missed the measured ones by 13% in the median and were mostly too high, most of all in the magnets Fe and FeSn, at 1.7 and 2.6 times the measured."}, "notes": ["BoltzTraP2 interpolated the bands from 3789 irreducible k-points. The sums over the Fermi surface are at 300 K, without spin–orbit coupling. The plasma frequency is Drude's, unscreened. All electrons are taken to have one mean free path λ, which isn't calculated. Correlations that make electrons heavier are left out."], "structure": {"cell": {"a": 3.976, "b": 7.252, "c": 11.911}, "sites": [["Pt", "2a", 0, 0, 0], ["Cu", "4h", 0, 0.2541, 0.5], ["Cu", "8l", 0, 0.2478, 0.1642], ["Au", "2d", 0.5, 0, 0.5], ["Au", "4i", 0, 0, 0.3331], ["Au", "4j", 0.5, 0, 0.1663]], "relaxed_in": "r²SCAN", "starting_structure": "a calculated one from the Alexandria database"}, "values": {"plasma_frequency_eV": 6.81, "rms_fermi_velocity_1e5_m_per_s": 10.5, "resistivity_times_mean_free_path_1e-16_ohm_m2": 11.6, "lowest_plasma_frequency_eV": 6.23, "highest_plasma_frequency_eV": 7.42, "resistivity_times_mean_free_path_along_best_axis_1e-16_ohm_m2": 10.1, "resistivity_times_mean_free_path_along_worst_axis_1e-16_ohm_m2": 13.4}, "ground_state": {"method": "r²SCAN", "program": "dft", "energy_above_hull_meV_per_atom": 0, "magnetic_order": "none"}, "notes_on_the_results": {"notes": ["The plasma frequency is 7.42 eV along b, 6.72 along c and 6.23 along a, with a root mean square of 6.81. On their own k-mesh, these sums have 0.23 states per eV and atom at the Fermi level.", "The resistivity times λ is 10.1 × 10⁻¹⁶ Ω m² along b, 11.8 along c and 13.4 along a, with a harmonic mean of 11.6."]}, "run_times": {"this_property": ["r²SCAN single point with band energies, 14 runs (12 atoms, 300 k-points): from 11 s (bands at 78 k-points) to 63 s (bands at 758 k-points) on 16 vCPUs (AMD EPYC), summing to 8.0 min.", "BoltzTraP2, band interpolation and Boltzmann transport, 4 runs (12 atoms): from 15 s (7 bands, 524 irreducible k-points) to 24 s (7 bands, 1,319 irreducible k-points) on 4 vCPUs, summing to 72 s.", "BoltzTraP2, band interpolation and Boltzmann transport (12 atoms, 7 bands, 3,789 irreducible k-points): 78 s on 32 vCPUs (AMD EPYC).", "Together these used 2.9 vCPU-hours."]}}